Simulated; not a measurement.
{"formula": "AgH2I3", "space_group": "P-1", "property": "Bader charges", "method": {"name": "r²SCAN+rVV10, with Bader's analysis of the density", "program": "our DFT code", "known_error": "In our tests on over 100 crystals, our DFT code's and VASP's mean charges of an element differed by 0.01 e in the median, and by about 0.3 e at most, in perchlorates, where our DFT code's match a calculation with all the electrons."}, "notes": ["Sites are numbered by element in the order of the structure's list, and are given only where an element's atoms differ by 0.05 e or more.", "A Bader charge is not an oxidation state: in a salt it's usually smaller, and in an alloy it also counts how the atoms share the space.", "Our own script averages the atoms' charges, and gives any maximum of the density on a bond between two like atoms of a non-metal or metalloid to those atoms.", "The values leave out spin–orbit coupling.", "The remaining notes are on the crystal's structure and ground state.", "r²SCAN+rVV10 puts Cu's and Ag's filled d levels too high, so such a compound's gap is typically 1 to 2 eV too narrow, and can close.", "With spin–orbit coupling a gap in r²SCAN+rVV10 is usually too narrow, so it needn't be nearer the real one than the gap without."], "values": {"mean_charges_e": {"Ag": 0.32, "H": 0.04, "I": -0.13}, "charges_of_unlike_sites_e": {"H1": -0.01, "H2": 0.09, "I1": 0.07, "I2": -0.32, "I3": -0.14}, "mean_basin_volumes_Å3": {"Ag": 24.0, "H": 6.4, "I": 45.1}}, "structure": {"cell": {"a": 7.323, "b": 7.366, "c": 7.442, "alpha": 63.8, "beta": 77.1, "gamma": 74.38}, "sites": [["Ag", "2i", 0.1203, 0.1109, 0.022], ["H", "2i", 0.2445, 0.3222, 0.5255], ["H", "2i", 0.4811, 0.1586, 0.204], ["I", "2i", 0.2409, 0.4448, 0.6664], ["I", "2i", 0.2822, 0.7284, 0.9905], ["I", "2i", 0.2693, 0.0763, 0.3566]], "relaxed_in": "r²SCAN+rVV10", "starting_structure": "a calculated one from the Alexandria database"}, "ground_state": {"method": "r²SCAN+rVV10", "program": "our DFT code", "energy_above_hull_meV_per_atom": 34, "magnetic_order": "none"}, "run_times": {"this_property": ["Our DFT code, r²SCAN+rVV10 single point with Bader charges (12 atoms, 120 k-points): 28 s on 16 vCPUs (Intel Xeon)."]}}